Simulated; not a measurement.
{"formula": "CaNi4In", "space_group": "F-43m", "property": "orbital make-up of the electronic states", "method": {"name": "r²SCAN, with Löwdin's projections of the states", "program": "our DFT code", "known_error": "In our tests on 61 crystals, our DFT code and VASP agreed within 0.05 eV on a centre and 1 point on a share nine times in ten, but another choice of orbitals often changes a share by 10 to 60% of itself, and typically moves a centre by 0.1 eV, or by 0.3 for an early metal's d and 0.7 for a metal's p."}, "notes": ["Our DFT code projects the states on free atoms' orbitals, made orthogonal by Löwdin's method, and our own script averages over energy, so counts and shares are approximate.", "A shell's centre is the mean energy of the middle 80% of its filled states, over all its element's atoms, and its marks are the means around their 10% and 90% points. Its count includes its share of the bonds, so a formally empty shell has one too.", "Energies are from the Fermi level, and states are counted down to −12 eV, or −17 for In 5s and In 5p. A shell may have gaps between its marks, so its centre is a mean and needn't be a level. Weight in a distant band can pull a mark far out, and the centre too.", "Densities of states are of both spins, and are converged to about 5%, except beside narrow peaks and in dips. Those at the Fermi level are averaged over about 0.1 eV, so beside a steep edge they take in its tail.", "The rest of the states lies in shells that aren't named, such as most elements' outer s, or in no orbital, as between the atoms. Most metals' empty p shells aren't projected on, so their neighbours' counts and shares take in part of that weight.", "The empty d shell of Ca is projected on for the shares, and not for the counts.", "The d shell of Ca is wide enough to take in part of the neighbours' states, so its weight at the Fermi level can be too high.", "These states are calculated without spin–orbit coupling, which would split In 5p."], "caution": "The crystal's structure or ground state is in some doubt; see the notes after the results.", "structure": {"cell": {"a": 6.978}, "sites": [["Ca", "4a", 0, 0, 0], ["Ni", "16e", 0.6239, 0.6239, 0.6239], ["In", "4c", 0.25, 0.25, 0.25]], "relaxed_in": "r²SCAN", "starting_structure": "a calculated one from the Open Quantum Materials Database"}, "values": {"filled_shells": {"Ni 3d": {"electrons_per_atom": 8.9, "centre_eV": -1.65, "lower_mark_eV": -3.1, "upper_mark_eV": -0.5}, "In 5s": {"electrons_per_atom": 1.4, "centre_eV": -6.17, "lower_mark_eV": -7.9, "upper_mark_eV": -1.7}, "In 5p": {"electrons_per_atom": 2.5, "centre_eV": -3.32, "lower_mark_eV": -5.4, "upper_mark_eV": -1.3}}, "states_at_the_fermi_level_per_eV_per_atom": 0.59, "mean_states_per_eV_per_atom_in_ranges_from_the_fermi_level": {"−1.5 to 0 eV": 2.0, "−0.3 to 0 eV": 0.99, "0 to 0.3 eV": 0.54, "0 to 1.5 eV": 0.53}, "shares_at_the_fermi_level_percent": {"Ni 3d": 81, "In 5p": 4, "Ca 3d": 3, "In 5s": 2, "the rest": 10}, "states_at_the_fermi_level_per_eV_per_atom_of_its_element": {"Ca 3d": 0.1, "Ni 3d": 0.71, "In 5s": 0.068, "In 5p": 0.16}}, "ground_state": {"method": "r²SCAN", "program": "our DFT code", "energy_above_hull_meV_per_atom": 22, "magnetic_order": "ferromagnetic", "kind_of_order_is_decided_in_this_method": false}, "notes_on_the_results": {"notes": ["Within 1.5 eV of the Fermi level the density of states, per eV and atom and averaged over about 0.1 eV, is highest (3.37) at −0.80 eV. It stays above half of that from −2.63 to −0.58 eV, which reaches beyond those 1.5 eV. Within 1.5 eV of the Fermi level it is lowest (0.21) at the upper end of that range.", "The remaining notes are on the crystal's structure and ground state.", "The magnetic order is undecided, since the lowest states are too close to rank with confidence. DFT often gives a metal weak moments that the real one lacks, so this one's may not be real."]}, "run_times": {"this_property": ["Our DFT code, r²SCAN single point with density of states, 2 runs (6 atoms, 9×9×9 k-mesh, 16×16×16 k-mesh for the density of states, spin-polarised): 68 s each on 4 vCPUs (AMD EPYC).", "Of these, the runs added for the analysis of the shells (methods run: r²SCAN) used 4.5 vCPU-minutes.", "Of these, the runs added for the analysis of the Fermi level (methods run: r²SCAN) used 4.5 vCPU-minutes.", "A calculation may also rest on runs that weren't added for it."]}}